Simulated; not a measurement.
{"formula": "Cr2RuRh", "space_group": "Cm", "property": "Mössbauer parameters", "of": {"nucleus": "99Ru"}, "method": {"name": "r²SCAN", "program": "dft", "known_error": "In our tests its isomer shifts missed 11 measured ones by 0.06 mm/s on average, of a range of 1.9."}, "notes": ["The parameters are for atoms at rest. Velocities are for the γ ray of 89.4 keV. The coupling is eQVzz, for the excited level's tabulated quadrupole moment Q of +231 mb (Stone, IAEA, INDC(NDS)-0833, 2021).", "The hyperfine field rests on the calculated magnetic order, leaves out its orbital and dipolar parts, which can be as large, and isn't given as a value. In our tests on two oxides, with parallel spins, it was 0.9 and 2.9 times the measured one.", "The isomer shift is against Ru metal, from the density at the nucleus by a straight line that is fitted to the measured shifts of 11 sites. Four of those are complex ions, which we calculated in salts of our own choice. We haven't compared this nucleus's calculated couplings with measured ones.", "The gradients are those of the magnetic state, whose order, uneven filling of the orbitals or slight distortion can give a site a gradient or an asymmetry that the structure's symmetry forbids.", "The remaining notes are on the crystal's structure and ground state.", "r²SCAN puts the magnetic metals Cr, Fe and Co too low in energy beside many of their compounds, so one that has been made can seem unstable, most of all where that element is among its competing phases.", "r²SCAN can give a metal moments that are too large, or that the real one lacks, and can choose the wrong order.", "r²SCAN's large moments on Cr made several metals' volumes over 5% too large in our tests."], "caution": "The crystal's structure or ground state is in some doubt; see the notes after the results.", "structure": {"cell": {"a": 9.654, "b": 2.74, "c": 4.577, "beta": 116.87}, "sites": [["Cr", "2a", 0, 0, 0], ["Cr", "2a", 0.2487, 0, 0.5826], ["Ru", "2a", 0.4999, 0, 0.5043], ["Rh", "2a", 0.7502, 0, 0.082]], "relaxed_in": "r²SCAN", "starting_structure": "a calculated one from the Alexandria database"}, "values": {"sites": {"Ru": {"isomer_shift_mm_per_s": 0.03, "quadrupole_coupling_mm_per_s": -0.06, "Vzz_1e21_V_per_m2": -0.72, "asymmetry": 0.48, "Vzz_axis": "towards a neighbouring Rh", "contact_hyperfine_field_T": null}}}, "ground_state": {"method": "r²SCAN", "program": "dft", "energy_above_hull_meV_per_atom": 100, "magnetic_order": "ferrimagnetic"}, "notes_on_the_results": {"notes": ["At Ru the calculation gives a contact hyperfine field of +0.5 T, counted as positive along the crystal's net spin moment.", "By Löwdin's projections, Ru's d orbitals hold 7.37 electrons, and dxy + dx²−y² − (dxz + dyz)/2 − dz² is +0.05, with z along the axis of Vzz. These counts move charge from anions to cations, so they compare only between sites with like neighbours, and to about 0.03 electron. A positive imbalance makes Vzz more positive, but uneven p orbitals, which aren't counted, often outweigh it.", "The remaining notes are on the crystal's structure and ground state.", "The crystal's relaxation moved far from the starting structure."]}, "run_times": {"this_property": ["r²SCAN single point with electric field gradients, 2 runs (4 atoms, spin-polarised): 78 s (7,680 k-points) and 9.7 min (20,000 k-points) on 16 vCPUs.", "r²SCAN single point (4 atoms, 3,840 k-points, spin-polarised): 3.4 min on 16 vCPUs (Intel Xeon).", "Together these used 3.8 vCPU-hours."]}}